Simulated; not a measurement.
{"formula": "Rb2NaScI6", "space_group": "Fm-3m", "property": "orbital make-up of the electronic states", "method": {"name": "r²SCAN+rVV10, with Löwdin's projections of the states", "program": "our DFT code", "known_error": "In our tests on 61 crystals, our DFT code and VASP agreed within 0.05 eV on a centre and 1 point on a share nine times in ten, but another choice of orbitals often changes a share by 10 to 60% of itself, and typically moves a centre by 0.1 eV, or by 0.3 for an early metal's d and 0.7 for a metal's p."}, "notes": ["Our DFT code projects the states on free atoms' orbitals, made orthogonal by Löwdin's method, and our own script averages over energy, so counts and shares are approximate.", "A shell's centre is the mean energy of the middle 80% of its filled states, over all its element's atoms, and its marks are the means around their 10% and 90% points. Its count includes its share of the bonds, so a formally empty shell has one too.", "Energies are from the valence-band top, and states are counted down to −17 eV. A shell may have gaps between its marks, so its centre is a mean and needn't be a level. Weight in a distant band can pull a mark far out, and the centre too.", "The shares of the highest filled and the lowest empty state are means over any states that are degenerate with them. Those within 0.3 eV can differ, since a flatter band nearby can outweigh that state.", "The rest of the states lies in shells that aren't named, such as most elements' outer s, or in no orbital, as between the atoms. Most metals' empty p shells aren't projected on, so their neighbours' counts and shares take in part of that weight.", "The d shell of Sc is wide enough to take in part of the neighbours' states, so its weight in the filled states can be too high.", "These states are calculated without spin–orbit coupling, which would split I 5p and Rb 4p.", "The remaining notes are on the crystal's structure and ground state.", "The gap of a halide in r²SCAN+rVV10 is typically 25 to 35% too narrow, by our tests.", "With spin–orbit coupling a gap in r²SCAN+rVV10 is usually too narrow, so it needn't be nearer the real one than the gap without."], "structure": {"cell": {"a": 11.816}, "sites": [["Rb", "8c", 0.25, 0.25, 0.25], ["Na", "4a", 0, 0, 0], ["Sc", "4b", 0.5, 0.5, 0.5], ["I", "24e", 0.2578, 0, 0]], "relaxed_in": "r²SCAN+rVV10", "starting_structure": "a calculated one from the Materials Project"}, "values": {"filled_shells": {"Rb 4p": {"electrons_per_atom": 6.0, "centre_eV": -10.45, "lower_mark_eV": -10.5, "upper_mark_eV": -10.4}, "Sc 3d": {"electrons_per_atom": 1.6, "centre_eV": null, "lower_mark_eV": null, "upper_mark_eV": -1.3}, "I 5p": {"electrons_per_atom": 5.5, "centre_eV": -1.43, "lower_mark_eV": -2.6, "upper_mark_eV": -0.4}}, "shares_within_0.3_eV_of_the_valence_band_top_percent": {"I 5p": 99, "the rest": 1}, "shares_within_0.3_eV_of_the_conduction_band_bottom_percent": {"Sc 3d": 87, "I 5p": 9, "the rest": 4}, "shares_of_the_highest_filled_state_percent": {"I 5p": 100}, "shares_of_the_lowest_empty_state_percent": {"Sc 3d": 89, "I 5p": 5, "the rest": 7}}, "ground_state": {"method": "r²SCAN+rVV10", "program": "our DFT code", "energy_above_hull_meV_per_atom": 37, "magnetic_order": "none"}, "notes_on_the_results": {"notes": ["Part of Sc 3d lies far down, among the s bands, which pull its lower mark down to −6.9 eV, and can pull its centre too, which comes out at −2.01 eV, so neither is given as a value.", "The highest energy at which Rb 4p holds most of the states is −10.41 eV, and the next band begins 6.60 eV above that."]}, "run_times": {"this_property": ["Our DFT code, r²SCAN+rVV10 single point with density of states (10 atoms, 4×4×4 k-mesh, 8×8×8 k-mesh for the density of states): 15 s on 16 vCPUs (Intel Xeon)."]}}